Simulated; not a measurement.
{"formula": "Sr3SiO", "space_group": "Pnma", "property": "point defect", "of": {"defect": "F on O's site"}, "method": {"name": "HSE06 supercell at one k-point, with the atoms held where r²SCAN+rVV10 left them after a search in PBEsol, and corrected for its size", "program": "VASP 6.6.1, with our DFT code for the band gap and the permittivities, and pydefect 0.10.1 for the correction", "known_error": "Twenty donors' levels were 0.13 eV from measured ones on average, but the eight deeper than 0.1 eV were 0.3 off and the worst 1.2."}, "notes": ["Charges from +1 to −1 were calculated, in a supercell of 60 atoms whose images lie 10.0 Å apart. There, at one mean-value k-point, away from Γ, VASP relaxed eight defect structures with PBEsol, and then, with r²SCAN+rVV10, the best at each charge that the defect held. A relaxation stops, often at its first step in the second functional, once it is predicted to gain under 4 meV more in the first or 8 meV in the second, and that gain is counted. One that runs out of steps may have up to 50 meV left. The size correction (after Kumagai and Oba) uses a static permittivity of 24 to 28 by axis, from our DFT code's perturbation theory with r²SCAN. That functional gives this crystal a direct gap of only 0.50 eV, so the permittivity is a rough one, from a coarse k-mesh that avoids the points of high symmetry.", "Only the nearest neighbours are listed, so longer bonds may be left out.", "A shallow level's depth isn't the hybrid's own, since the model takes its mass and permittivity from the study in r²SCAN."], "caution": "Some of these results are doubtful; see the notes after them.", "values": {"host_band_gap_eV": 0.7, "stable_charges": [1, 0], "transition_levels": [{"charges": "+1/0", "above_valence_band_eV": 0.7, "below_conduction_band_eV": 0.0, "kind": "shallow donor"}]}, "structure": {"cell": {"a": 7.099, "b": 10.046, "c": 7.103}, "sites": [["Sr", "4c", 0.0069, 0.25, 0.0559], ["Sr", "8d", 0.2237, 0.0289, 0.7234], ["Si", "4c", 0.4811, 0.25, -0.0042], ["O", "4a", 0, 0, 0]], "relaxed_in": "r²SCAN+rVV10", "starting_structure": "a measured one from the Crystallography Open Database"}, "ground_state": {"method": "r²SCAN+rVV10", "program": "our DFT code", "energy_above_hull_meV_per_atom": 0, "magnetic_order": "none"}, "notes_on_the_results": {"notes": ["VASP then ran HSE06 on two of the defect's structures and on the perfect cell, with the atoms held. Those are the states that were stable in r²SCAN or might become so, and the hybrid hasn't tested any other charge. The valence-band top is the perfect cell's highest level, moved by r²SCAN's step from its k-point to the true top, and the gap of 0.7 eV is HSE06's by our DFT code.", "As the Fermi level rises through the gap, the defect's charge goes from +1 to 0. (+1/0) is shallow: no deeper state of its electron was found, and a hydrogen-like model with a calculated band mass of 0.23 free-electron masses binds it by under 0.01 eV. No negative state was found to be stable in the gap.", "Counting from the valence-band top, the study from r²SCAN+rVV10's energies, in the same gap, has (+1/0) shallow, under 0.01 eV from the conduction-band bottom by a hydrogen-like model.", "At a charge of +1, it has 6 Sr at 2.63 Å, where O had 6 Sr at 2.54 Å.", "In HSE06 some of the charge is in a band at a charge of 0, so that state is left out.", "At a charge of −1 the extra electrons spread widely from each of the search's usual starting structures that settled in PBEsol, whose conduction band lies too low. So four distorted starting structures were relaxed again at a k-point where that band lies 0.38 eV higher. None gave a settled structure with those electrons localised in the gap. A DX centre isn't ruled out.", "These further numbers aren't settled. A state at a charge of 0 isn't counted, since some of the charge is in a band. If it is counted, then by HSE06's own states, at +1 and 0, (+1/0) lies 0.24 eV inside the conduction band. The energy of so spread an electron depends on the cell. At its one k-point, the perfect crystal's lowest empty level lies 0.40 eV above the conduction-band bottom, and the electron gains up to 0.09 eV by exchange with itself.", "The remaining notes are on the crystal's structure and ground state.", "In r²SCAN+rVV10, a gap as narrow as this crystal's is often half the real one, or less."]}, "run_times": {"this_property": ["Our DFT code, r²SCAN single point, 2 runs (20 atoms): 13 s (24 k-points) and 24 s (72 k-points) on 4 vCPUs (AMD EPYC).", "Our DFT code, r²SCAN single point with band energies (20 atoms, 54 k-points, bands at 74 k-points): 15 s on 16 vCPUs (AMD EPYC).", "Our DFT code, r²SCAN single point with band energies, 2 runs (20 atoms): 17 s (54 k-points, bands at 5 k-points) and 17 s (32 k-points, bands at 4 k-points) on 4 vCPUs (AMD EPYC).", "Our DFT code, HSE06 single point (20 atoms, 32 k-points): 62 s on 32 vCPUs (AMD EPYC).", "Our DFT code, r²SCAN DFPT permittivity and Born charges with their ground state (20 atoms, 3×3×3 k-mesh): 3.2 min on 16 vCPUs (AMD EPYC).", "Our DFT code, r²SCAN DFPT Γ-point phonons with their ground state (20 atoms, 3×3×3 k-mesh): 28 min on 16 vCPUs (AMD EPYC).", "pydefect, finite-size charge corrections, 8 runs: 2 to 3 s each on 4 vCPUs (AMD EPYC), summing to 22 s.", "Its runs, timed or not, include those on the perfect crystal, and the semilocal search for the defect's structures."]}}